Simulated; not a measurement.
{"formula": "Y3RhIn3Sn2", "space_group": "P-62m", "property": "orbital make-up of the electronic states", "method": {"name": "r²SCAN, with Löwdin's projections of the states", "program": "our DFT code", "known_error": "In our tests on 61 crystals, our DFT code and VASP agreed within 0.05 eV on a centre and 1 point on a share nine times in ten, but another choice of orbitals often changes a share by 10 to 60% of itself, and typically moves a centre by 0.1 eV, or by 0.3 for an early metal's d and 0.7 for a metal's p."}, "notes": ["Our DFT code projects the states on free atoms' orbitals, made orthogonal by Löwdin's method, and our own script averages over energy, so counts and shares are approximate.", "A shell's centre is the mean energy of the middle 80% of its filled states, over all its element's atoms, and its marks are the means around their 10% and 90% points. Its count includes its share of the bonds, so a formally empty shell has one too.", "Energies are from the Fermi level, and states are counted down to −12 eV, or −17 for Y 4d, In 5s, In 5p, Sn 5s and Sn 5p. A shell may have gaps between its marks, so its centre is a mean and needn't be a level. Weight in a distant band can pull a mark far out, and the centre too.", "Densities of states are of both spins, and are converged to about 5%, except beside narrow peaks and in dips. Those at the Fermi level are averaged over about 0.1 eV, so beside a steep edge they take in its tail.", "The rest of the states lies in shells that aren't named, such as most elements' outer s, or in no orbital, as between the atoms. Most metals' empty p shells aren't projected on, so their neighbours' counts and shares take in part of that weight.", "The d shell of Y is wide enough to take in part of the neighbours' states, so its weight in the filled states and at the Fermi level can be too high.", "These states are calculated without spin–orbit coupling, which would split In 5p and Sn 5p."], "structure": {"cell": {"a": 7.525, "c": 4.407}, "sites": [["Y", "3f", 0.3914, 0, 0], ["Rh", "1a", 0, 0, 0], ["In", "3g", 0.766, 0, 0.5], ["Sn", "2d", "1/3", "2/3", 0.5]], "relaxed_in": "r²SCAN", "starting_structure": "a calculated one from the Alexandria database"}, "values": {"filled_shells": {"Y 4d": {"electrons_per_atom": 2.1, "centre_eV": -2.44, "lower_mark_eV": -6.7, "upper_mark_eV": -0.5}, "Rh 4d": {"electrons_per_atom": 8.4, "centre_eV": -2.67, "lower_mark_eV": -3.9, "upper_mark_eV": -1.7}, "In 5s": {"electrons_per_atom": 1.0, "centre_eV": -6.46, "lower_mark_eV": -9.2, "upper_mark_eV": -2.5}, "In 5p": {"electrons_per_atom": 2.2, "centre_eV": -3.46, "lower_mark_eV": -7.9, "upper_mark_eV": -1.0}, "Sn 5s": {"electrons_per_atom": 1.2, "centre_eV": -8.19, "lower_mark_eV": -9.6, "upper_mark_eV": -4.4}, "Sn 5p": {"electrons_per_atom": 3.0, "centre_eV": -2.96, "lower_mark_eV": -6.1, "upper_mark_eV": -1.3}}, "states_at_the_fermi_level_per_eV_per_atom": 0.27, "mean_states_per_eV_per_atom_in_ranges_from_the_fermi_level": {"−1.5 to 0 eV": 0.41, "−0.3 to 0 eV": 0.25, "0 to 0.3 eV": 0.45, "0 to 1.5 eV": 0.6}, "shares_at_the_fermi_level_percent": {"Y 4d": 59, "In 5p": 16, "Rh 4d": 10, "Sn 5p": 7, "In 5s": 2, "Sn 5s": 1, "the rest": 5}, "states_at_the_fermi_level_per_eV_per_atom_of_its_element": {"Y 4d": 0.48, "Rh 4d": 0.24, "In 5s": 0.018, "In 5p": 0.13, "Sn 5s": 0.011, "Sn 5p": 0.087}}, "ground_state": {"method": "r²SCAN", "program": "our DFT code", "energy_above_hull_meV_per_atom": 0, "magnetic_order": "none"}, "notes_on_the_results": {"notes": ["Within 1.5 eV of the Fermi level the density of states, per eV and atom and averaged over about 0.1 eV, is highest (0.82) at −1.35 eV. Within 1.5 eV of the Fermi level it is lowest (0.23) at −0.50 eV."]}, "run_times": {"this_property": ["Our DFT code, r²SCAN single point with density of states (9 atoms, 288 k-points, 1,500-point k-mesh for the density of states): 28 s on 16 vCPUs (AMD EPYC)."]}}